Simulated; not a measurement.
{"formula": "La2MnSnSe5", "space_group": "Cmc2_1", "property": "Bader charges", "method": {"name": "r²SCAN+rVV10, with Bader's analysis of the density", "program": "our DFT code", "known_error": "In our tests on over 100 crystals, our DFT code's and VASP's mean charges of an element differed by 0.01 e in the median, and by about 0.3 e at most, in perchlorates, where our DFT code's match a calculation with all the electrons."}, "notes": ["Sites are numbered by element in the order of the structure's list, and are given only where an element's atoms differ by 0.05 e or more.", "A Bader charge is not an oxidation state: in a salt it's usually smaller, and in an alloy it also counts how the atoms share the space.", "Our own script averages the atoms' charges, and gives any maximum of the density on a bond between two like atoms of a non-metal or metalloid to those atoms.", "The values leave out spin–orbit coupling.", "The remaining notes are on the crystal's structure and ground state.", "Without a U, the gap in r²SCAN+rVV10 of a compound with moments on an open d shell can be several times too narrow.", "r²SCAN+rVV10 can choose the wrong magnetic order, or give one to a crystal that really has none."], "values": {"mean_charges_e": {"La": 1.84, "Mn": 1.04, "Sn": 0.9, "Se": -1.13}, "charges_of_unlike_sites_e": {"Se1": -1.11, "Se2": -1.08, "Se3": -1.12, "Se4": -1.13, "Se5": -1.19}, "mean_basin_volumes_Å3": {"La": 21.8, "Mn": 13.8, "Sn": 23.8, "Se": 30.5}}, "structure": {"cell": {"a": 4.202, "b": 17.714, "c": 12.548}, "sites": [["La", "4a", 0, 0.1141, 0], ["La", "4a", 0, 0.1324, 0.3548], ["Mn", "4a", 0, 0.4574, 0.2689], ["Sn", "4a", 0, 0.1825, 0.6539], ["Se", "4a", 0, 0.004, 0.1898], ["Se", "4a", 0, 0.2873, 0.9947], ["Se", "4a", 0, 0.3226, 0.3332], ["Se", "4a", 0, 0.336, 0.6755], ["Se", "4a", 0, 0.4844, 0.9501]], "relaxed_in": "r²SCAN+rVV10", "starting_structure": "a calculated one from the Alexandria database"}, "ground_state": {"method": "r²SCAN+rVV10", "program": "our DFT code", "energy_above_hull_meV_per_atom": 39, "magnetic_order": "antiferromagnetic"}, "run_times": {"this_property": ["Our DFT code, r²SCAN+rVV10 single point with Bader charges (36 atoms, 48 k-points, spin-polarised): 3.2 min on 16 vCPUs (AMD EPYC)."]}}